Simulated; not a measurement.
{"title": "SiH₂Cl₂(g) → SiHCl₂* + H*, at the two atoms of one dimer (bare Si and bare Si) on Si(001)-2×1, with one P atom just under the site", "sort": "dissociative adsorption", "process": "epitaxy on Si from the vapour, or its doping, pretreatment or contamination", "equation": "SiH₂Cl₂(g) → SiHCl₂* + H*", "surface": "Si(001)-2×1, with one P atom just under the site: rows of dimers, eight to a cell. It is clean. The site is the two atoms of one dimer (Si and Si), which are bare. In the equation, * marks a group on the surface.", "molecules": ["dichlorosilane"], "series": [{"series": "dissociative adsorption, as a guest atom changes (reaction: SiH₂Cl₂(g) → SiHCl₂* + H*; crystal: Si; face: (001)-2×1; cover of the other sites: none; at the two atoms of one dimer (bare Si and bare Si))", "what_changes": "a guest atom", "here": "with one P atom just under the site"}, {"series": "dissociative adsorption, as the reaction changes (crystal: Si; face: (001)-2×1; cover of the other sites: none; a guest atom: with one P atom just under the site; at the two atoms of one dimer (bare Si and bare Si))", "what_changes": "the reaction", "here": "SiH₂Cl₂(g) → SiHCl₂* + H*"}], "method": {"slab": "The slab has 7 atomic layers, and was built at the bulk's r²SCAN+rVV10 lattice constants. Its lowest two layers are held, as is the underside's ending of H. The top's reconstruction and cover were chosen, and weren't tested against others. For this record DFT relaxed all but the 64 held atoms of the slab's 144 (Si₁₁₁PH₃₂), in a periodic cell of 15.37 by 15.37 Å at 90° (2.36 nm²) that is 25 Å high.", "dft": "Plane-wave PAW DFT in our DFT code, with a cutoff of 510 eV (around which the plane waves fade out), the single k-point (0.25, 0.25), Gaussian smearing of 0.02 eV and a dipole correction. Each gas is one molecule in a box, at the same cutoff. Structures were converged on r²SCAN+rVV10's own forces, to 0.03 eV/Å unless a doubt says otherwise, by our optimiser, in which a learned potential only chooses the next point. Each energy is then a single point with a search for lower electronic states, magnetic ones included. The values in HSE06-D3(BJ), rev-vdW-DF2 and RPBE are such single points on r²SCAN+rVV10's structures, and not those methods' own minima or saddles. RPBE has no dispersion term, so can put a state that dispersion binds, as it does a large adsorbed molecule, far too high.", "search": "Paths were searched with the potential PET-MAD (PET-MAD-S 1.6, learned from r²SCAN without spin), with D3(BJ) added. From 2 choices of reacting atoms it relaxed 237 poses with the bonds half made, tried to climb from 33 of them to saddles, and drove the bonds from 20 other starts, and found 12 paths, repeats included. Some of those tries were on this slab with its other bare atoms of group IV capped by H, since the potential can let them catch the fragments. A saddle from there was only a first guess on the bare slab. One of the lowest paths was then tried in DFT. Each saddle has a negative curvature in DFT, and was followed down on both sides. A lower path, or another reaction altogether, may exist. Any barrier between the gas and the path's start wasn't searched for in DFT.", "zero_point_terms": "They are harmonic, from the vibrations of 11 atoms at and around the reacting bonds, with all the others held. Each is for r²SCAN+rVV10's own states, and needn't suit a method whose value is between others.", "warnings": "The optimiser's points go through the program's interface for dynamics, which can warn of a trajectory's energy whenever the search jumps to an unrelated structure. A real change of electronic state at a given structure shows against its single point, and is then listed as a doubt."}, "known_errors": ["This sort of step missed our check against measurements. Against 3 measured activation energies of hydrides' and HCl's sticking on Si(001) and Ge(001), with zero-point terms added and the lowest of our mechanisms for each, r²SCAN+rVV10 was off by 0.33 eV on average (98% of their mean size), and too low in each. On the same structures the error was 0.26 eV (77%) in HSE06-D3(BJ), 0.21 eV (62%) in rev-vdW-DF2, 0.19 eV (57%) in RPBE. An apparent activation energy of sticking is only a rough measure of the saddle's energy from the gas.", "In 94 random steps of this kind, a second search with two to four times the tries found a path more than 0.1 eV lower, or one with no barrier, in 6, where barriers averaged 1.0 eV. Six slower ones hadn't ended, and neither search can find a mechanism that wasn't among its routes.", "On our structures, mostly of non-metals, VASP's single points repeated 133 of r²SCAN+rVV10's barriers to 0.008 eV on average (1% of their mean size), and 159 reaction energies to 0.012 eV (1%). A finer k-mesh moved such values by under 0.01 eV on average (under 1%), and by 0.17 eV at most.", "Energies are electronic ones, extrapolated to no smearing, with no zero-point, thermal or entropy terms and no spin–orbit coupling. They hold for this slab and coverage, and the slab's size wasn't varied for this case."], "doubts": ["Some of these results are doubtful; see the notes after them."], "reacting_bonds": {"site_and_mechanism": "SiHCl₂ goes to a surface Si atom and H to the other", "bonds_to_form": ["Si145–Si12", "H148–Si11"], "bonds_to_break": ["Si145–H148"]}, "outcome": "One saddle was found on the path.", "values": [{"quantity": "barrier", "definition": "The energy of the saddle less that of the path's start.", "eV": {"r²SCAN+rVV10": 0.22, "HSE06-D3(BJ)": 0.2, "rev-vdW-DF2": 0.28, "RPBE": 0.29}, "agreement": "The slab's 3 methods with dispersion span 0.08 eV, or 36% of r²SCAN+rVV10's value.", "zero_point_term_to_add_eV": {"r²SCAN+rVV10": -0.01}}, {"quantity": "saddle's energy from the gas", "definition": "The energy of the saddle less that of the reactants apart. It's negative where the saddle lies below the gas's level.", "eV": {"r²SCAN+rVV10": -0.19, "HSE06-D3(BJ)": -0.37, "rev-vdW-DF2": -0.06, "RPBE": 0.48}, "agreement": "The slab's 3 methods with dispersion agree on the sign, and span 0.31 eV, or 163% of r²SCAN+rVV10's value. RPBE, without dispersion, has the opposite sign to r²SCAN+rVV10.", "zero_point_term_to_add_eV": {"r²SCAN+rVV10": -0.01}}, {"quantity": "reverse barrier", "definition": "The energy of the saddle less that of the path's end.", "eV": {"r²SCAN+rVV10": 2.24, "HSE06-D3(BJ)": 2.22, "rev-vdW-DF2": 2.1, "RPBE": 2.11}, "agreement": "The slab's 3 methods with dispersion span 0.14 eV, or 6% of r²SCAN+rVV10's value.", "zero_point_term_to_add_eV": {"r²SCAN+rVV10": -0.04}}, {"quantity": "largest rise", "definition": "Each method's own largest rise from one state to a later one, between the reactants and the products, among the states that it calculated. In r²SCAN+rVV10 it's from the path's start to the saddle.", "eV": {"r²SCAN+rVV10": 0.22, "HSE06-D3(BJ)": 0.2, "rev-vdW-DF2": 0.28, "RPBE": 0.48}, "agreement": "The slab's 3 methods with dispersion span 0.08 eV, or 36% of r²SCAN+rVV10's value.", "zero_point_term_to_add_eV": {"r²SCAN+rVV10": -0.01}}, {"quantity": "adsorption energy", "definition": "The energy of the path's start less that of the reactants apart. It's negative where the gas binds, before it reacts. Only places near the reacting sites were searched.", "eV": {"r²SCAN+rVV10": -0.4, "HSE06-D3(BJ)": -0.58, "rev-vdW-DF2": -0.35, "RPBE": 0.19}, "agreement": "The slab's 3 methods with dispersion agree on the sign, and span 0.23 eV, or 58% of r²SCAN+rVV10's value. RPBE, without dispersion, has the opposite sign to r²SCAN+rVV10.", "zero_point_term_to_add_eV": {"r²SCAN+rVV10": 0.0}}, {"quantity": "reaction energy", "definition": "The energy of the path's end less that of the reactants apart. It's negative where the step releases energy. The product is the minimum in which this path ends, and may not be the lowest.", "eV": {"r²SCAN+rVV10": -2.43, "HSE06-D3(BJ)": -2.59, "rev-vdW-DF2": -2.16, "RPBE": -1.63}, "agreement": "The slab's 3 methods with dispersion agree on the sign, and span 0.43 eV, or 18% of r²SCAN+rVV10's value. RPBE, without dispersion, has the same sign as r²SCAN+rVV10.", "zero_point_term_to_add_eV": {"r²SCAN+rVV10": 0.03}}, {"quantity": "reaction energy to the lowest product found", "definition": "The same equation's energy, to the lowest product of a separate search over sites and conformers, which a learned potential proposed and DFT relaxed. No path to that product was calculated. This case's series take this value. Its route or site, before it relaxed: SiHCl₂ goes to a surface Si atom and H to the other. In it Si11 is bonded to H148, P23, Si27 and Si12; Si12 is bonded to Si145, Si24, Si28 and Si11; Si145 is bonded to H149, Cl147, Cl146 and Si12; H148 is bonded to Si11.", "eV": {"r²SCAN+rVV10": -2.53, "HSE06-D3(BJ)": -2.71, "rev-vdW-DF2": -2.26, "RPBE": -1.61}, "agreement": "The slab's 3 methods with dispersion agree on the sign, and span 0.45 eV, or 18% of r²SCAN+rVV10's value. RPBE, without dispersion, has the same sign as r²SCAN+rVV10."}], "rate_constants": {"about": "log₁₀ of rates in s⁻¹ over one saddle at one site, by harmonic transition-state theory. Each takes its method's energies, and r²SCAN+rVV10's quantum vibrations of the atoms that the zero-point terms cover, with those under 50 cm⁻¹ raised to that. The spread is that of the methods with dispersion. It isn't the whole error, since tunnelling, other paths, anharmonic motion and the other atoms' entropy are left out. None is given where a barrier is too low for the theory, or from a molecule that the method binds by under 3kT. They haven't been checked against measurements, and aren't rates of growth or etching.", "tables": [{"of": "From the gas over the saddle. It's for a free site and an ideal gas at 1 Torr, and holds while adsorbed molecules mostly desorb again. None is given where they would mostly fill the site.", "rates": [{"celsius": 400, "log10_per_second": {"r²SCAN+rVV10": 2.1, "HSE06-D3(BJ)": 3.5, "rev-vdW-DF2": 1.1, "RPBE": -2.9}, "spread_in_decades": 2.4}, {"celsius": 600, "log10_per_second": {"r²SCAN+rVV10": 1.9, "HSE06-D3(BJ)": 3.0, "rev-vdW-DF2": 1.2, "RPBE": -1.9}, "spread_in_decades": 1.8}, {"celsius": 800, "log10_per_second": {"r²SCAN+rVV10": 1.9, "HSE06-D3(BJ)": 2.7, "rev-vdW-DF2": 1.3, "RPBE": -1.3}, "spread_in_decades": 1.4}, {"celsius": 1000, "log10_per_second": {"r²SCAN+rVV10": 1.9, "HSE06-D3(BJ)": 2.6, "rev-vdW-DF2": 1.4, "RPBE": -0.8}, "spread_in_decades": 1.2}]}, {"of": "From the path's start over the saddle. The molecule can desorb instead, so this doesn't rank gases by how readily they react.", "rates": [{"celsius": 400, "log10_per_second": {"r²SCAN+rVV10": 10.4, "HSE06-D3(BJ)": 10.5, "rev-vdW-DF2": 9.9, "RPBE": null}, "spread_in_decades": 0.6}, {"celsius": 600, "log10_per_second": {"r²SCAN+rVV10": 10.8, "HSE06-D3(BJ)": 10.9, "rev-vdW-DF2": 10.4, "RPBE": null}, "spread_in_decades": 0.5}, {"celsius": 800, "log10_per_second": {"r²SCAN+rVV10": 11.0, "HSE06-D3(BJ)": 11.1, "rev-vdW-DF2": 10.7, "RPBE": null}, "spread_in_decades": 0.4}, {"celsius": 1000, "log10_per_second": {"r²SCAN+rVV10": 11.1, "HSE06-D3(BJ)": 11.2, "rev-vdW-DF2": 10.9, "RPBE": null}, "spread_in_decades": 0.3}]}, {"of": "Backwards from the path's end over the saddle.", "rates": [{"celsius": 400, "log10_per_second": {"r²SCAN+rVV10": -3.7, "HSE06-D3(BJ)": -3.5, "rev-vdW-DF2": -2.6, "RPBE": -2.7}, "spread_in_decades": 1.1}, {"celsius": 600, "log10_per_second": {"r²SCAN+rVV10": 0.1, "HSE06-D3(BJ)": 0.3, "rev-vdW-DF2": 1.0, "RPBE": 0.9}, "spread_in_decades": 0.9}, {"celsius": 800, "log10_per_second": {"r²SCAN+rVV10": 2.5, "HSE06-D3(BJ)": 2.7, "rev-vdW-DF2": 3.2, "RPBE": 3.2}, "spread_in_decades": 0.7}, {"celsius": 1000, "log10_per_second": {"r²SCAN+rVV10": 4.2, "HSE06-D3(BJ)": 4.3, "rev-vdW-DF2": 4.8, "RPBE": 4.7}, "spread_in_decades": 0.6}]}]}, "notes": ["HSE06-D3(BJ)'s values are less sure, since the program warned of the surface before the step, the path's start, the saddle and the path's end (dispersion reference change, gap may close)."], "states": {"about": "All of these are r²SCAN+rVV10's, unless a key names another method. An atom's number is its place in the cell, and a bonded neighbour is any atom within about 1.3 times the sum of the covalent radii, which at a saddle can be a mere contact. Energies count from the surface before the step, with any arriving gas far away. An imaginary wavenumber is from DFT's curvature along a direction that the optimiser's model gave, so its size is a lower limit. Stiff vibrations are the harmonic ones above 1300 cm⁻¹, of the atoms around the reacting bonds alone. Bader's charges are left out where their basins were doubtful, and on a slab with covalent bonds between like atoms, where their signs can mislead. Löwdin's are on another scale, and are too positive by the electrons that their orbitals miss, as their mean shows. Atoms' moments are Hirshfeld's. A slab's gap and edges are those of the whole thin slab at its k-points, surface states and underside included, so they aren't the material's own. Those points omit Γ, so they can overstate even the slab's gap, and serve only to compare states. Where a molecule has no bound empty level, its LUMO is a state of its box. The dipole is the whole cell's, and is positive where its positive end is on top.", "in_order": [{"state": "the surface before the step", "is": "a minimum", "bonded_neighbours_Å": {"Si11": "P23 2.28, Si27 2.31, Si12 2.33", "Si12": "Si11 2.33, Si24 2.39, Si28 2.40"}, "loewdin_charges_e": {"Si11": 0.25, "Si12": -0.12, "mean of all atoms": 0.04}, "moments_muB": {"cell": 1.0, "Si8": 0.21, "Si11": 0.15, "Si16": 0.11, "Si3": 0.11}, "gap_eV": {"r²SCAN+rVV10": 0.25, "HSE06-D3(BJ)": 0.4}, "band_edges_from_the_vacuum_eV": {"r²SCAN+rVV10": {"highest_filled": -5.0, "lowest_empty": -4.76}, "HSE06-D3(BJ)": {"highest_filled": -4.96, "lowest_empty": -4.56}}, "dipole_e_Å": -0.38}, {"state": "the arriving gas", "is": "a molecule of SiH₂Cl₂", "lengths_Å": {"Si145–H148": 1.47}, "stiff_vibrations_per_cm": [2268, 2280], "bonded_neighbours_Å": {"Si145": "H148 1.47, H149 1.47, Cl146 2.04, Cl147 2.04", "H148": "Si145 1.47"}, "loewdin_charges_e": {"Si145": 0.97, "H148": -0.08, "mean of all atoms": 0.07}, "homo_lumo_gap_eV": {"r²SCAN+rVV10": 7.38, "HSE06-D3(BJ)": 8.03}}, {"state": "the path's start", "is": "a minimum", "energy_eV": -0.4, "lengths_Å": {"Si145–Si12": 3.97, "H148–Si11": 1.89, "Si145–H148": 1.53}, "stiff_vibrations_per_cm": [1879, 2301], "bonded_neighbours_Å": {"Si11": "H148 1.89, P23 2.30, Si27 2.34, Si12 2.36", "Si12": "Si11 2.36, Si24 2.39, Si28 2.40", "Si145": "H149 1.47, H148 1.53, Cl147 2.03, Cl146 2.03", "H148": "Si145 1.53, Si11 1.89"}, "loewdin_charges_e": {"Si11": 0.3, "Si12": -0.17, "Si145": 0.98, "H148": -0.12, "mean of all atoms": 0.04}, "moments_muB": {"cell": 1.0, "Si8": 0.45}, "gap_eV": {"r²SCAN+rVV10": 0.27, "HSE06-D3(BJ)": 0.5}, "dipole_e_Å": -0.21}, {"state": "the saddle", "is": "a saddle", "energy_eV": -0.19, "lengths_Å": {"Si145–Si12": 2.88, "H148–Si11": 1.66, "Si145–H148": 1.64}, "angles_deg": {"H148–Si145–Si12": 80, "Si145–H148–Si11": 118}, "imaginary_wavenumber_per_cm": 99, "stiff_vibrations_per_cm": [1577, 2266], "bonded_neighbours_Å": {"Si11": "H148 1.66, P23 2.30, Si12 2.36, Si27 2.36, Si145 2.82", "Si12": "Si11 2.36, Si24 2.37, Si28 2.38, Si145 2.88", "Si145": "H149 1.47, H148 1.64, Cl146 2.03, Cl147 2.07, Si11 2.82, Si12 2.88", "H148": "Si145 1.64, Si11 1.66"}, "loewdin_charges_e": {"Si11": 0.31, "Si12": -0.17, "Si145": 0.94, "H148": -0.07, "mean of all atoms": 0.04}, "moments_muB": {"cell": 1.0, "Si8": 0.52}, "gap_eV": {"r²SCAN+rVV10": 0.31, "HSE06-D3(BJ)": 0.6}, "dipole_e_Å": -0.38}, {"state": "the path's end", "is": "a minimum", "energy_eV": -2.43, "lengths_Å": {"Si145–Si12": 2.33, "H148–Si11": 1.49, "Si145–H148": 3.87}, "stiff_vibrations_per_cm": [2175, 2215], "bonded_neighbours_Å": {"Si11": "H148 1.49, P23 2.31, Si27 2.37, Si12 2.41", "Si12": "Si145 2.33, Si24 2.35, Si28 2.36, Si11 2.41", "Si145": "H149 1.48, Cl147 2.05, Cl146 2.06, Si12 2.33", "H148": "Si11 1.49"}, "loewdin_charges_e": {"Si11": 0.25, "Si12": -0.02, "Si145": 0.81, "H148": -0.03, "mean of all atoms": 0.04}, "moments_muB": {"cell": 1.0, "Si8": 0.54}, "gap_eV": {"r²SCAN+rVV10": 0.36, "HSE06-D3(BJ)": 0.67}, "dipole_e_Å": -0.47}]}, "structures": {"about": "Positions in Å of the reacting groups and the atoms that hold them, with the vacuum along +z. The slab is periodic in its plane, so two bonded atoms may be printed a cell apart. The minima and saddles are r²SCAN+rVV10's.", "the path's start": "Si11 8.63 7.67 14.53; Si12 10.88 7.64 15.25; P23 7.87 5.72 13.60; Si24 11.42 5.84 13.78; Si27 7.76 9.72 13.79; Si28 11.40 9.48 13.81; Si145 7.74 6.85 17.55; Cl146 7.86 8.74 18.28; Cl147 6.00 5.97 18.10; H148 7.67 7.07 16.04; H149 8.93 6.07 17.92", "the saddle": "Si11 8.57 7.67 14.57; Si12 10.86 7.64 15.15; P23 7.85 5.69 13.63; Si24 11.41 5.78 13.78; Si27 7.78 9.74 13.77; Si28 11.41 9.53 13.80; Si145 9.02 7.24 17.32; Cl146 9.57 9.06 18.05; Cl147 7.37 6.75 18.48; H148 7.95 7.40 16.08; H149 9.88 6.06 17.46", "the path's end": "Si11 8.34 7.64 14.87; Si12 10.74 7.66 14.92; P23 7.85 5.72 13.68; Si24 11.41 5.72 13.76; Si27 7.79 9.67 13.77; Si28 11.41 9.58 13.73; Si145 11.51 7.75 17.12; Cl146 10.94 9.55 17.93; Cl147 10.71 6.21 18.20; H148 7.76 7.43 16.22; H149 12.98 7.67 17.24"}, "notes_on_the_results": {"doubts": ["The program warned of the lowest product in HSE06-D3(BJ) (dispersion reference change)."]}, "run_times": ["relaxations with the learned potential PET-MAD and D3(BJ) (144 atoms): 38 s on 8 vCPUs (Intel Xeon).", "r²SCAN+rVV10 relaxation in our DFT code, with the learned potential PET-MAD choosing the steps, 12 runs (144 to 149 atoms): 257 to 981 s each on 16 vCPUs (AMD EPYC, Intel Xeon).", "r²SCAN+rVV10 single point in our DFT code, with a search for lower electronic states, 15 runs (144 to 149 atoms): 238 to 1,026 s each on 16 vCPUs (AMD EPYC, AMD EPYC 9755, Intel Xeon 6975P-C).", "search for the step's paths with the learned potential PET-MAD and D3(BJ), 2 runs (149 to 163 atoms): 3,356 to 5,724 s each on 16 vCPUs (AMD EPYC, Intel Xeon).", "r²SCAN+rVV10 relaxation of a molecule in our DFT code, with the learned potential PET-MAD choosing the steps (5 atoms): 17 s on 8 vCPUs (AMD EPYC).", "r²SCAN+rVV10 single point of a molecule in our DFT code, with a search for lower electronic states (5 atoms): 21 s on 8 vCPUs (AMD EPYC).", "r²SCAN+rVV10 search for saddles and their ends in our DFT code, with the learned potential PET-MAD choosing the steps (149 atoms): 900 s on 16 vCPUs (AMD EPYC).", "search for the lowest product with the learned potential PET-MAD and D3(BJ) (149 atoms): 496 s on 16 vCPUs (AMD EPYC).", "rev-vdW-DF2 single point in our DFT code, with a search for lower electronic states, 2 runs (144 to 149 atoms): 141 to 344 s each on 16 vCPUs (Intel Xeon, Intel Xeon 6975P-C).", "RPBE single point in our DFT code, with a search for lower electronic states, 2 runs (144 to 149 atoms): 163 to 199 s each on 16 vCPUs (AMD EPYC, AMD EPYC 9755).", "HSE06-D3(BJ) single point in our DFT code, with a search for lower electronic states (149 atoms): 25 s on one H100.", "rev-vdW-DF2 single point of a molecule in our DFT code, with a search for lower electronic states (5 atoms): 11 s on 8 vCPUs (AMD EPYC).", "RPBE single point of a molecule in our DFT code, with a search for lower electronic states (5 atoms): 7 s on 8 vCPUs (AMD EPYC).", "HSE06-D3(BJ) single point of a molecule in our DFT code, with a search for lower electronic states (5 atoms): 16 s on 8 vCPUs (AMD EPYC).", "HSE06-D3(BJ) single point in our DFT code, with a search for lower electronic states (144 atoms): 21 s on one H200.", "rev-vdW-DF2 single points on 3 structures in our DFT code, with a search for lower electronic states (149 atoms): 256 s on 16 vCPUs (AMD EPYC).", "RPBE single points on 3 structures in our DFT code, with a search for lower electronic states (149 atoms): 219 s on 16 vCPUs (AMD EPYC).", "HSE06-D3(BJ) single points on 3 structures in our DFT code, with a search for lower electronic states (149 atoms): 58 s on one H200.", "r²SCAN+rVV10 force constants by finite differences in our DFT code, 4 runs (144 to 149 atoms): 833 to 2,153 s each on 16 vCPUs (AMD EPYC).", "r²SCAN+rVV10 force constants by finite differences in our DFT code (5 atoms): 58 s on 8 vCPUs (AMD EPYC)."]}